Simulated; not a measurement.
{"formula": "PbCuInCl6", "space_group": "P-31c", "property": "Bader charges", "method": {"name": "r²SCAN+rVV10, with Bader's analysis of the density", "program": "our DFT code", "known_error": "In our tests on over 100 crystals, our DFT code's and VASP's mean charges of an element differed by 0.01 e in the median, and by about 0.3 e at most, in perchlorates, where our DFT code's match a calculation with all the electrons."}, "notes": ["A Bader charge is not an oxidation state: in a salt it's usually smaller, and in an alloy it also counts how the atoms share the space.", "Our own script averages the atoms' charges, and gives any maximum of the density on a bond between two like atoms of a non-metal or metalloid to those atoms.", "The values leave out spin–orbit coupling.", "The remaining notes are on the crystal's structure and ground state.", "r²SCAN binds monovalent Cu in halides too weakly against divalent Cu and the metal, by 0.3 to 0.5 eV for each Cu atom in our tests against measurement. So it makes the real CuCl, CuBr and CuI unstable, and halides with less Cu too stable.", "r²SCAN+rVV10 puts Cu's and Ag's filled d levels too high, so such a compound's gap is typically 1 to 2 eV too narrow, and can close.", "With spin–orbit coupling a gap in r²SCAN+rVV10 is usually too narrow, so it needn't be nearer the real one than the gap without."], "structure": {"cell": {"a": 6.501, "c": 12.376}, "sites": [["Pb", "2b", 0, 0, 0], ["Cu", "2c", "1/3", "2/3", 0.25], ["In", "2d", "2/3", "1/3", 0.25], ["Cl", "12i", 0.0036, 0.3659, 0.1349]], "relaxed_in": "r²SCAN+rVV10", "starting_structure": "a calculated one from the Alexandria database"}, "values": {"mean_charges_e": {"Pb": 1.35, "Cu": 0.73, "In": 1.74, "Cl": -0.64}, "mean_basin_volumes_Å3": {"Pb": 24.6, "Cu": 11.9, "In": 13.7, "Cl": 29.2}}, "ground_state": {"method": "r²SCAN+rVV10", "program": "our DFT code", "energy_above_hull_meV_per_atom": 52, "magnetic_order": "none"}, "run_times": {"this_property": ["Our DFT code, r²SCAN+rVV10 single point with Bader charges (18 atoms, 108 k-points): 21 s on 16 vCPUs (Intel Xeon)."]}}